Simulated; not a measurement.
{"formula": "HfZrAl2", "space_group": "P4/mmm", "property": "electric field gradients and quadrupole couplings", "method": {"name": "r²SCAN", "program": "dft", "known_error": "In our tests on 74 crystals, 83 quadrupole couplings of various elements lay typically 10% from the measured ones, and within 25% four times in five, though small ones can be far off."}, "notes": ["The gradients are for atoms at rest. Vzz is the tensor's principal value of largest size. A coupling is the size of eQVzz/h, for the isotope's tabulated quadrupole moment Q (Stone, IAEA, INDC(NDS)-0833, 2021).", "Spin–orbit coupling is left out, which can move the gradients at and beside Hf. In our tests it moved some heavy elements' by next to nothing, and Bi's in Bi₂Se₃ by over half."], "caution": "Some of these results are doubtful; see the notes after them.", "values": {"sites": {"Hf": {"Vzz_1e21_V_per_m2": 10.7, "asymmetry": 0.0, "isotope": "177Hf", "quadrupole_coupling_size_MHz": 875, "highest_NQR_line_MHz": 187}, "Zr": {"Vzz_1e21_V_per_m2": 3.07, "asymmetry": 0.0, "isotope": "91Zr", "quadrupole_coupling_size_MHz": 13.1, "highest_NQR_line_MHz": 3.92}, "Al": {"Vzz_1e21_V_per_m2": -2.68, "asymmetry": 0.0, "Vzz_axis": "along c", "isotope": "27Al", "quadrupole_coupling_size_MHz": 9.52, "highest_NQR_line_MHz": 2.85}}}, "structure": {"cell": {"a": 3.011, "c": 8.343}, "sites": [["Hf", "1a", 0, 0, 0], ["Zr", "1b", 0, 0, 0.5], ["Al", "2h", 0.5, 0.5, 0.2469]], "relaxed_in": "r²SCAN", "starting_structure": "a calculated one from the Alexandria database"}, "ground_state": {"method": "r²SCAN", "program": "dft", "energy_above_hull_meV_per_atom": 83, "magnetic_order": "none"}, "notes_on_the_results": {"notes": ["By Löwdin's projections, Al's p orbital along the axis of Vzz holds 0.92 electrons, and the two across it 0.72 each on average. These counts move charge from anions to cations, so they compare only between sites with like neighbours, and to about 0.03 electron. In our tests an imbalance of under 0.2 electron followed the gradient poorly.", "At Hf and Zr, a coarser mesh of k-points may change the gradient by up to a quarter, or by 0.04 × 10²¹ V/m² where it is small.", "The remaining notes are on the crystal's structure and ground state.", "Another structure of this formula, one from Alexandria in space group Amm2, lies 50 meV per atom below the crystal."]}, "run_times": {"this_property": ["r²SCAN single point with electric field gradients (4 atoms, 12,996 k-points): 9 s on 16 vCPUs (AMD EPYC).", "r²SCAN single point with electric field gradients (4 atoms, 5,054 k-points): 26 s on 4 vCPUs (Intel Xeon).", "r²SCAN single point (4 atoms, 2,890 k-points): 20 s on 4 vCPUs (Intel Xeon).", "Together these used 5.5 vCPU-minutes."]}}